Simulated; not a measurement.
{"formula": "LaYPt", "space_group": "P4/nmm", "property": "electric field gradients and quadrupole couplings", "method": {"name": "r²SCAN", "program": "dft", "known_error": "These runs use's own PAW data, which differ from the ground state's."}, "notes": ["The gradients are for atoms at rest. Vzz is the tensor's principal value of largest size. A coupling is the size of eQVzz/h, for the isotope's tabulated quadrupole moment Q (Stone, IAEA, INDC(NDS)-0833, 2021).", "Spin–orbit coupling is left out, which can move the gradients at and beside Pt. In our tests it moved some heavy elements' by next to nothing, and Bi's in Bi₂Se₃ by over half.", "We haven't compared a gradient at Pt with measurement, so the known error doesn't cover it."], "caution": "Some of these results are doubtful; see the notes after them.", "values": {"sites": {"La": {"Vzz_1e21_V_per_m2": 4.71, "asymmetry": 0.0, "isotope": "139La", "quadrupole_coupling_size_MHz": 23.5, "highest_NQR_line_MHz": 5.03}, "Y": {"Vzz_1e21_V_per_m2": 1.85, "asymmetry": 0.0}, "Pt": {"Vzz_1e21_V_per_m2": 22.3, "asymmetry": 0.0, "Vzz_axis": "along c (towards a neighbouring La)"}}}, "structure": {"origin_choice": 2, "cell": {"a": 4.886, "c": 7.028}, "sites": [["La", "2c", 0.25, 0.25, 0.3872], ["Y", "2a", 0.75, 0.25, 0], ["Pt", "2c", 0.25, 0.25, 0.7829]], "relaxed_in": "r²SCAN", "starting_structure": "a calculated one from the Alexandria database"}, "ground_state": {"method": "r²SCAN", "program": "dft", "energy_above_hull_meV_per_atom": 39, "magnetic_order": "none"}, "notes_on_the_results": {"notes": ["By Löwdin's projections in the DFT code, Pt's d orbitals hold 8.94 electrons, and dxy + dx²−y² − (dxz + dyz)/2 − dz² is +0.05, with z along the axis of Vzz. These counts move charge from anions to cations, so they compare only between sites with like neighbours, and to about 0.03 electron. A positive imbalance makes Vzz more positive, but uneven p orbitals, which aren't counted, often outweigh it.", "The gradient at Pt is what is left of large parts that cancel.", "At La and Y, a coarser mesh of k-points may change the gradient by up to a quarter, or by 0.04 × 10²¹ V/m² where it is small.", "The remaining notes are on the crystal's structure and ground state.", "The crystal's relaxation began in space group C2/m with 6 atoms in the primitive cell, and ended within 0.03 Å of the higher symmetry of space group P4/nmm."]}, "run_times": {"this_property": ["r²SCAN single point with electric field gradients (6 atoms, 2,304 k-points): 2.1 min on 4 vCPUs (Intel Xeon).", "r²SCAN single point with electric field gradients on a coarser k-mesh as a check (6 atoms, 1,134 k-points): 1.8 min on 4 vCPUs (Intel Xeon).", "r²SCAN single point (6 atoms, 500 k-points): 60 s on 4 vCPUs (Intel Xeon).", "Together these used 19 vCPU-minutes."]}}